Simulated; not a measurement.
{"formula": "La3AuGeS7", "space_group": "P6_3", "property": "band gap under pressure", "method": {"name": "r²SCAN, from cells of slightly less and more volume with the shape and atoms relaxed, at 0 K", "program": "dft", "known_error": "In our tests of r²SCAN on nine mostly stiff crystals without moments, the gap's dE/d ln V was on average 1.0 eV from the measured one and its dE/dP 7 meV per GPa, though a soft crystal's error per GPa can be many times that."}, "notes": ["The slopes leave out spin–orbit coupling, which can change them.", "The remaining notes are on the crystal's structure and ground state.", "The gap in r²SCAN is typically 20 to 30% too narrow, by our tests.", "With spin–orbit coupling a gap in r²SCAN is usually too narrow, so it needn't be nearer the real one than the gap without."], "structure": {"cell": {"a": 10.455, "c": 5.931}, "sites": [["La", "6c", 0.1245, 0.358, 0], ["Au", "2a", 0, 0, 0.4753], ["Ge", "2b", "1/3", "2/3", 0.5855], ["S", "2b", "1/3", "2/3", 0.2163], ["S", "6c", 0.0913, 0.2642, 0.486], ["S", "6c", 0.1104, 0.5874, 0.7353]], "relaxed_in": "r²SCAN", "starting_structure": "a guess, made by putting other elements into another crystal's structure, and relaxing or resizing it with learned potentials"}, "values": {"gap_slope_with_pressure_meV_per_GPa": -23.9, "gap_slope_with_log_volume_eV": 1.58, "least_direct_gap_slope_with_log_volume_eV": 1.61, "hydrostatic_bulk_modulus_GPa": 66.0}, "ground_state": {"method": "r²SCAN", "program": "dft", "energy_above_hull_meV_per_atom": 0, "band_gap_eV": 2.14, "band_gap_with_spin_orbit_eV": 2.01, "magnetic_order": "none"}, "notes_on_the_results": {"notes": ["With 2% less and more volume (steps of 0.02 in ln V), and the shape and atoms relaxed, the pressure changes by +1.38 and −1.26 GPa, which is a bulk modulus of 66.0 GPa. Each 1% of volume changes a by 0.34% and c by 0.32%.", "The r²SCAN gap changes by −33 meV when squeezed and by +30 meV when stretched, so dE/d ln V is 1.58 eV and dE/dP is −23.9 meV per GPa.", "The least direct gap changes by −32 meV when squeezed and by +32 meV when stretched, so its dE/d ln V is 1.61 eV and its dE/dP is −24.4 meV per GPa."]}, "run_times": {"this_property": ["r²SCAN relaxation in a fixed cell, 7 runs (24 atoms, 112 k-points): from 17 s (3 steps) to 44 s (5 steps) on 16 vCPUs (AMD EPYC), summing to 3.4 min.", "r²SCAN single point with band energies, 3 runs (24 atoms, 36 k-points): from 23 s to 25 s (both of those: bands at 33 k-points) on 16 vCPUs (AMD EPYC), summing to 72 s.", "Together these used 74 vCPU-minutes."]}}